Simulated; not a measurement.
{"formula": "GaAl3N4", "space_group": "Pm", "property": "doping limits", "method": {"name": "r²SCAN supercells of the charged native defects, at one k-point, corrected for their size, and set against HSE06's band edges", "program": "VASP 6.6.1, with our DFT code for the band edges and the permittivity, and pydefect 0.10.1 for the correction", "known_error": "Where two crystals' limits differed by 0.75 eV or more, the one with the lower value had reached the higher measured carrier density in 26 of 26 p-type pairs, mostly against three oxides, and 36 of 47 n-type ones, and in wide gaps the limits can be too hopeful by 0.7 eV or more."}, "notes": ["The limits are from vacancies of Ga, Al and N; interstitial Ga, Al and N; the antisites N on Ga, N on Al, Ga on N, Al on N and Ga on Al. Of the sites of N, only three were calculated. Net charges are in brackets, with any spin. With its electrons paired, each is taken at its usual charges, or, if it has none, at growing charges of both signs, up to one that is too great for it, and beyond 4 only as far as its ions' full charges lead. Unpaired electrons are tried where one of those states has a level for them. A listed state needn't be the defect's stable one anywhere in the gap, and at a high charge may include carriers that the host traps beside it. The supercell has 64 atoms, and its images lie 9.7 Å apart. There, at one mean-value k-point, away from Γ, VASP relaxed 184 defect structures with PBEsol, and then, with r²SCAN, each defect's best at each charge that it held. A relaxation stops, often at its first step in the second functional, once it is predicted to gain under 4 meV more in the first or 8 meV in the second, and that gain is counted. One that runs out of steps may have up to 50 meV left. The size correction (after Kumagai and Oba) uses a static permittivity of 8.1 to 9.4 by axis.", "A limit is the Fermi level at which the first of these native defects costs nothing, and says nothing of whether a dopant dissolves or is shallow.", "The remaining notes are on the crystal's structure and ground state.", "The gap in r²SCAN is typically 20 to 30% too narrow, by our tests."], "caution": "Some of these results are doubtful; see the notes after them.", "structure": {"cell": {"a": 5.038, "b": 3.125, "c": 5.411, "beta": 90.04}, "sites": [["Ga", "1a", 0, 0, 0], ["Al", "1a", 0.4985, 0, 0.3346], ["Al", "1b", 0.4988, 0.5, 0.8313], ["Al", "1b", 0.9992, 0.5, 0.4989], ["N", "1a", 0.3888, 0, 0.9999], ["N", "1a", 0.8761, 0, 0.3403], ["N", "1b", 0.3768, 0.5, 0.4991], ["N", "1b", 0.8741, 0.5, 0.8255]], "relaxed_in": "r²SCAN", "starting_structure": "a calculated one from the Materials Project"}, "values": {"host_band_gap_eV": 4.93, "p_type_limit_above_valence_band_eV": 0.23, "n_type_limit_below_conduction_band_eV": -0.07, "growth_for_these_limits": "the best for each doping"}, "ground_state": {"method": "r²SCAN", "program": "our DFT code", "energy_above_hull_meV_per_atom": 4, "magnetic_order": "none"}, "notes_on_the_results": {"notes": ["Aligned by the mean electrostatic potential, HSE06's valence-band top lies 0.64 eV below r²SCAN's, and its conduction-band bottom 0.13 eV above r²SCAN's, whose gap is 4.16 eV with the supercell's settings. The chemical potentials are bounded by the crystal's competing phases, calculated in our DFT code with r²SCAN at 0 K, and by N₂ at 1000 K and 1 bar, with free energies from CODATA and the NIST-JANAF tables. Any lower form of its own formula is ignored. These energies put the crystal 4 meV per atom above its competing phases of other formulas, which is within the functional's error, so it is taken as level with them, which narrows the chemical potentials' range or fixes them.", "p-type limit: 0.23 eV, counted from the valence-band top into the gap. With the Fermi level there, the N vacancy (3+) costs nothing. This is with chemical potentials, counted from the elements at 0 K, of −0.28 eV for Ga, −2.23 eV for Al and −1.03 eV for N, in equilibrium with N₂ gas at 1000 K and 1 bar, solid AlN from the Materials Project and solid GaN from the Materials Project.", "In that growth, with the Fermi level at the valence-band top, the formation energies, in the order in which the donors would pin it, are −0.69 eV for the N vacancy (3+), −0.03 eV for the N vacancy (2+, spin 1/2), 0.09 eV for interstitial Al (3+), 0.15 eV for Ga on N (4+), 0.72 eV for Al on N (4+), 0.73 eV for interstitial Ga (3+), 1.44 eV for Ga on N (5+, spin 1/2), 1.45 eV for Al on N (5+, spin 1/2), 2.76 eV for Al on N (6+), 2.79 eV for Ga on N (6+), 1.72 eV for Ga on N (3+, spin 1/2), 0.79 eV for the N vacancy (+), 3.14 eV for interstitial N (3+), 3.27 eV for Al on N (3+, spin 1/2), 3.02 eV for interstitial N (2+, spin 1/2), 3.03 eV for interstitial Ga (2+, spin 1/2), 3.74 eV for Ga on N (2+), 4.44 eV for interstitial Al (2+, spin 1/2), 5.57 eV for N on Al (2+), 5.68 eV for N on Ga (2+), 5.96 eV for Al on N (2+), 3.57 eV for interstitial N (+, spin 1), 5.51 eV for interstitial Ga (+), 6.10 eV for Ga on N (+, spin 1/2), 6.73 eV for N on Al (+, spin 1/2), 6.76 eV for N on Ga (+, spin 1/2) and 9.17 eV for Al on N (+, spin 1/2). Where a defect costs more at a greater charge, by these energies it never takes that charge with the Fermi level in the gap. Around the N vacancy (3+), its 3 nearest Al (at first 1.89 Å away) move about 0.5 Å outwards, and its nearest Ga (at first 1.94 Å away) moves about 0.4 Å outwards.", "n-type limit: −0.07 eV, counted from the conduction-band bottom into the gap, and so inside the band. Only with the Fermi level there would the Al vacancy (3−) cost nothing. In a gap this wide, the error in that edge leaves it open whether n-type doping is hindered. This is with chemical potentials, counted from the elements at 0 K, of 0.00 eV for Ga, −1.96 eV for Al and −1.31 eV for N, in equilibrium with elemental Ga, solid AlN from the Materials Project and solid GaN from the Materials Project.", "In that growth, with the Fermi level at the conduction-band bottom, the formation energies, in the order in which the acceptors would pin it, are 0.20 eV for the Al vacancy (3−), 0.43 eV for the Ga vacancy (3−), 2.19 eV for the Ga vacancy (2−, spin 1/2), 2.24 eV for the Al vacancy (2−, spin 1/2), 7.59 eV for N on Ga (6−), 5.31 eV for N on Ga (4−), 5.61 eV for N on Al (4−), 7.06 eV for N on Ga (5−, spin 1/2), 4.25 eV for interstitial N (3−), 9.16 eV for N on Al (6−), 6.15 eV for the N vacancy (4−, spin 1/2), 7.88 eV for N on Al (5−, spin 1/2), 4.89 eV for the N vacancy (3−), 4.90 eV for N on Al (3−, spin 1/2), 5.11 eV for N on Ga (3−, spin 1/2), 8.24 eV for Ga on N (4−), 4.13 eV for the N vacancy (2−, spin 1/2), 5.06 eV for interstitial N (2−, spin 1/2), 7.75 eV for Ga on N (3−, spin 1/2), 6.16 eV for Ga on N (2−), 6.46 eV for N on Al (2−), 13.15 eV for Al on N (4−), 6.67 eV for N on Ga (2−), 11.32 eV for Al on N (3−, spin 1/2), 3.88 eV for interstitial N (−), 3.95 eV for the N vacancy (−), 10.18 eV for Al on N (2−), 6.85 eV for Ga on N (−, spin 1/2), 7.37 eV for N on Al (−, spin 1/2), 7.66 eV for N on Ga (−, spin 1/2) and 10.64 eV for Al on N (−, spin 1/2). Where a defect costs more at a greater charge, by these energies it never takes that charge with the Fermi level in the gap. Around the Al vacancy (3−), its 4 nearest N (at first 1.90 Å away) move about 0.25 Å outwards.", "HSE06 often falls short in a gap this wide. DD-RSH-CAM, a hybrid whose exact exchange follows the crystal's screening in r²SCAN, puts the band edges 5.7 eV apart, by our DFT code and without spin–orbit coupling. With its edges in place of HSE06's, the same defects would give a p-type limit of 0.80 eV and an n-type limit of 0.13 eV. In our tests on four oxides and nitrides, published n-type limits lay within about 0.2 eV of DD-RSH-CAM's, and three p-type ones between the two hybrids'.", "N on Ga (4+), N on Ga (3+), N on Al (4+) and N on Al (3+) are left out, since each doesn't hold that charge here, and takes electrons from the valence band or from distant atoms. Ga on Al (2−) and Ga on Al (−) are left out, since each doesn't hold that charge here, and gives electrons to the conduction band or to distant atoms. Whether a defect holds a charge was tested only in PBEsol or r²SCAN, so a state that is left out might be held with the Fermi level between r²SCAN's band edge and HSE06's. Both limits lie beyond r²SCAN's own band edges, so such a state could pin the Fermi level sooner. A hole or an electron in a wide orbital that is made of a band's own states is taken to move with that band's edge from r²SCAN to HSE06. The formation energies above include that change, which is 0.13 eV for interstitial Al (2+, spin 1/2) and 0.13 eV for Ga on N (3−, spin 1/2).", "Another form of this crystal is 3 meV per atom lower, so this one may be unstable to a distortion that this supercell can't hold."]}, "run_times": {"this_property": ["Our DFT code, r²SCAN single point (8 atoms, 108 k-points): 5 s on 4 vCPUs (AMD EPYC 9R45).", "Our DFT code, HSE06 single point with band energies (8 atoms, 72 k-points, bands at 2 k-points): 32 s on 16 vCPUs (Intel Xeon).", "Our DFT code, r²SCAN single point with band energies (8 atoms, 216 k-points, bands at 4 k-points): 9 s on 4 vCPUs (Intel Xeon Platinum 8375C).", "Our DFT code, r²SCAN DFPT Γ-point phonons, permittivity and Born charges with their ground state (8 atoms, 108 k-points, further k-points of its own for the field's response): 11 s on 16 vCPUs (Intel Xeon).", "pydefect, finite-size charge corrections, 243 runs: 1 to 4 s each on 4 vCPUs (Intel Xeon), summing to 8.5 min.", "Our DFT code, r²SCAN DFPT permittivity and Born charges with their ground state (8 atoms, 108 k-points, further k-points of its own for the field's response): 5 s on 16 vCPUs (AMD EPYC).", "Our DFT code, RPA@r²SCAN dielectric matrix at one q-point with its ground state (8 atoms, 8 k-points, 765 empty bands, 150 eV screening cutoff): 8 s on 4 vCPUs (AMD EPYC).", "Our DFT code, DD-RSH-CAM single point (8 atoms, 72 k-points): 9 s on 16 vCPUs (AMD EPYC 9R45).", "Our DFT code, DD-RSH-CAM's screened stand-in single point with band energies (8 atoms, 72 k-points, bands at 2 k-points): 20 s on 16 vCPUs (AMD EPYC).", "Its runs, timed or not, include those on the perfect crystal, and any on an element, but not those behind its hull of competing phases."]}}